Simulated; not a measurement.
{"material": "amorphous Ta₇₈Nb₁₂Hf₁₀ oxide", "family": "optical oxide films and glasses", "design": {"base": "Ta", "second": "Hf", "second_percent": 10, "third": "Nb", "third_percent": 12, "fourth": null, "fourth_percent": 0}, "nominal_atomic_percent": {"Hf": 2.9, "Nb": 3.48, "O": 71.01, "Ta": 22.61}, "method": "One cell of this glass, which learned potentials quenched from the melt and DFT then relaxed. One cell's values scatter about the glass's. Springs kept the hot anions from pairing. So fast a quench leaves more disorder than a real glass has, and the composition may really crystallise or unmix. VASP then calculated the cells in r²SCAN+rVV10 at one k-point, without spin. A cell counts as relaxed if no force is over 0.15 eV/Å. A learned potential proposes how the ions follow a strain or a field, and directions in which it slides are pinned. That can leave one cell's modulus a fifth too high. The moduli are Voigt's averages, an upper bound. Neighbours are counted within 1.32 times the cation's usual distance to its three nearest anions, and their means are over the cations. The mean bond length averages each kind of bond's median. The formation energy is from the elements' crystals and molecules, whose runs had their own cutoff and k-meshes, with no correction. The electrons' responses are plain r²SCAN's. The spectrum is of independent electrons on a finer mesh, with the empty bands raised by HSE06's shift. Tauc's line is fitted where α is 30,000 to 200,000 per cm, and no gap is given where it ends well below the cells' lowest transitions. The index is at 633 nm, from ε∞ in a finite field, with that spectrum's dispersion.", "check_against_measurements": {"summary": "Against measurements on dense films and bulk glasses of oxides and oxynitrides, this method's mean error, and its root-mean-square error in a change, were: density 1% low and 5% (45 cases); Young's modulus 18% low and 21% (29 cases); index 1% high and 3% (34 cases); dielectric constant κ 3% low and 37% (76 cases); Tauc gap 13% low and 23% (31 cases, and 1 with no value). Over amorphous materials of all sorts, they were 1% high and 2% for 50 bond lengths, and 1% high and 13% for 53 coordination numbers. No formation energy or thermal conductivity was compared.", "properties": {"density": {"bar": "met", "least_change_taken_as_resolved": "12%"}, "Young's modulus": {"bar": "missed, with an error in a change of 21% (23% among films), against a bar of 11% and 64% for predicting no change", "least_change_taken_as_resolved": "26%"}, "refractive index": {"bar": "missed, with an error in a change of 4.1% among films, against a bar of 3.5% and 19% for predicting no change", "least_change_taken_as_resolved": "7%"}, "dielectric constant κ": {"bar": "missed, with an error in a change of 37% (45% among films), against a bar of 15% and 90% for predicting no change", "least_change_taken_as_resolved": "57%"}, "Tauc gap": {"bar": "missed, with an error in a change of 23%, against a bar of 9% and 39% for predicting no change", "least_change_taken_as_resolved": "26%"}, "mean bond length": {"bar": "missed, with an error in a change of 2.7% among films, against a bar of 2% and 22% for predicting no change", "least_change_taken_as_resolved": "4%"}, "mean coordination number": {"bar": "missed, with an error in a change of 13% (15% among films), against a bar of 10% and 69% for predicting no change", "least_change_taken_as_resolved": "17%"}}}, "atoms_in_the_cell": {"Hf": 3, "Nb": 4, "O": 71, "Ta": 22}, "density_g_per_cm3": 6.799, "youngs_modulus_gpa": 78.178, "mean_coordination": 5.621, "mean_bond_length_angstrom": 1.976, "formation_energy_ev_per_atom": -3.034, "static_dielectric_constant": 18.859, "refractive_index": 2.048, "tauc_gap_ev": 4.53, "bulk_modulus_gpa": 52.518, "shear_modulus_gpa": 31.224, "electronic_dielectric_constant": 4.02, "hse06_gap_between_levels_at_gamma_ev": 4.467, "failures": [], "structure_from_the_learned_potential": {"cubic_cell_side_angstrom": 11.605, "positions_angstrom": {"Hf": [[11.007, 3.784, 5.114], [8.456, 5.796, 6.235], [9.719, 11.23, 2.004]], "Nb": [[7.375, 3.693, 3.963], [5.301, 6.119, 2.239], [2.89, 7.851, 8.504], [3.617, 10.57, 1.606]], "O": [[0.316, 0.698, 7.985], [8.507, 1.338, 7.444], [2.757, 4.836, 4.577], [2.108, 1.689, 4.399], [6.566, 11.579, 10.0], [2.525, 0.288, 2.176], [11.512, 0.564, 2.134], [10.238, 7.293, 1.9], [6.478, 6.294, 10.748], [2.881, 8.047, 10.369], [5.372, 9.582, 0.843], [0.08, 8.926, 6.879], [7.665, 10.681, 5.533], [7.928, 4.45, 0.735], [6.523, 8.67, 4.359], [2.633, 0.864, 6.836], [9.954, 9.581, 3.424], [7.74, 10.461, 2.153], [9.538, 3.982, 6.836], [0.962, 3.18, 6.203], [3.23, 10.366, 5.299], [7.479, 2.023, 5.224], [3.091, 3.035, 2.53], [10.592, 1.744, 5.593], [4.035, 3.169, 6.386], [2.612, 9.05, 1.386], [0.107, 3.11, 3.371], [0.735, 8.39, 4.162], [7.183, 7.251, 6.625], [9.294, 11.021, 9.674], [4.223, 6.876, 8.086], [2.475, 7.588, 5.678], [6.645, 5.287, 3.303], [10.253, 9.758, 0.645], [6.611, 7.611, 1.772], [4.849, 10.504, 3.056], [9.437, 6.38, 10.971], [1.45, 2.686, 0.786], [9.905, 11.087, 6.735], [0.244, 5.759, 4.619], [5.261, 9.621, 6.919], [4.111, 6.714, 3.413], [8.121, 3.228, 10.301], [1.195, 6.853, 8.438], [7.858, 8.769, 11.133], [7.527, 2.603, 2.469], [6.853, 4.385, 5.899], [2.595, 9.584, 7.574], [4.726, 4.561, 1.327], [4.394, 7.122, 0.622], [1.803, 6.682, 2.301], [2.45, 5.303, 0.049], [9.058, 4.395, 4.395], [9.011, 1.097, 0.71], [9.216, 0.574, 3.692], [5.294, 2.977, 4.239], [4.253, 0.279, 8.78], [10.077, 2.296, 9.045], [8.122, 5.081, 8.655], [3.852, 2.6, 10.828], [6.571, 2.801, 8.084], [7.811, 9.487, 7.969], [9.268, 7.084, 4.812], [6.146, 1.8, 0.107], [0.718, 11.093, 5.366], [5.328, 0.783, 6.291], [3.916, 11.457, 11.497], [0.546, 7.575, 11.596], [10.482, 8.475, 9.692], [9.976, 6.568, 7.374], [5.753, 9.024, 9.773]], "Ta": [[5.942, 8.083, 11.324], [1.931, 6.519, 4.214], [7.6, 10.057, 9.699], [0.881, 1.25, 6.232], [1.196, 1.834, 2.487], [3.132, 3.648, 0.63], [4.019, 11.191, 6.915], [7.787, 2.473, 0.563], [6.38, 9.405, 2.634], [4.87, 0.94, 10.411], [1.625, 9.46, 5.693], [8.828, 0.566, 5.47], [10.486, 7.889, 3.663], [8.017, 5.266, 10.616], [2.356, 7.231, 0.521], [3.412, 3.115, 4.54], [6.862, 9.064, 6.244], [11.159, 7.7, 8.139], [10.064, 0.48, 8.32], [8.571, 3.165, 8.298], [10.345, 8.025, 0.051], [5.86, 2.665, 6.367]]}}, "structure_relaxed_by_dft": {"cubic_cell_side_angstrom": 11.373, "positions_angstrom": {"Hf": [[10.702, 3.801, 4.878], [8.02, 5.643, 5.84], [9.816, 10.939, 2.053]], "Nb": [[6.894, 3.387, 3.868], [5.37, 6.339, 2.765], [2.643, 7.391, 8.02], [3.797, 10.569, 1.439]], "O": [[0.228, 0.505, 7.722], [8.047, 1.465, 7.216], [2.594, 4.922, 4.74], [2.0, 1.542, 4.266], [6.475, 11.12, 9.443], [2.791, 0.573, 2.011], [0.228, 0.44, 2.127], [9.929, 7.114, 1.687], [6.578, 6.045, 10.941], [2.905, 7.671, 9.905], [5.578, 9.505, 0.981], [11.218, 8.789, 6.629], [7.293, 10.241, 4.892], [8.45, 4.241, 0.768], [6.03, 8.198, 4.239], [2.467, 0.794, 6.673], [9.862, 9.29, 3.375], [7.813, 10.448, 2.087], [9.486, 4.235, 6.635], [1.068, 3.158, 5.798], [3.064, 10.095, 5.132], [7.013, 1.781, 4.963], [3.016, 3.224, 2.755], [10.25, 1.823, 5.681], [3.795, 3.009, 6.579], [2.696, 9.06, 1.141], [0.019, 3.055, 3.19], [0.791, 8.261, 3.931], [6.637, 6.9, 6.47], [9.094, 10.996, 9.455], [3.877, 6.268, 7.673], [2.181, 7.409, 5.786], [6.458, 5.329, 4.043], [10.31, 9.677, 0.565], [6.72, 7.565, 1.98], [4.954, 10.64, 3.034], [9.587, 6.212, 10.419], [1.7, 2.816, 0.716], [9.406, 10.832, 6.555], [0.017, 5.796, 4.295], [4.944, 9.196, 6.875], [3.852, 6.915, 3.593], [8.006, 3.128, 10.001], [0.841, 6.618, 8.18], [7.969, 8.554, 11.022], [7.038, 2.615, 2.233], [6.917, 3.843, 6.418], [2.342, 9.372, 7.445], [4.892, 4.767, 1.856], [4.454, 7.141, 0.863], [1.779, 6.562, 2.132], [2.782, 5.308, 0.033], [8.659, 4.013, 4.255], [9.311, 1.19, 0.819], [9.192, 0.664, 3.673], [5.004, 3.059, 4.499], [4.023, 0.161, 8.698], [9.949, 2.469, 8.571], [7.852, 5.073, 8.53], [4.302, 2.738, 10.937], [5.737, 2.299, 8.439], [7.68, 9.176, 7.592], [8.805, 6.875, 4.422], [6.519, 1.359, 11.315], [0.464, 10.897, 5.057], [5.192, 0.525, 6.276], [4.151, 11.373, 11.185], [0.605, 7.528, 11.216], [9.969, 8.559, 9.353], [9.322, 6.723, 6.99], [5.872, 8.597, 9.661]], "Ta": [[6.04, 7.868, 11.344], [1.918, 6.537, 4.036], [7.604, 9.677, 9.393], [0.729, 1.161, 5.954], [1.315, 1.901, 2.362], [3.389, 3.759, 0.84], [3.727, 10.815, 6.988], [7.972, 2.36, 0.508], [6.442, 9.511, 2.813], [5.126, 1.136, 9.977], [1.451, 9.292, 5.513], [8.399, 0.429, 5.269], [10.263, 7.513, 3.473], [8.111, 5.12, 10.473], [2.462, 7.254, 0.381], [3.02, 3.132, 4.79], [6.497, 8.693, 6.076], [10.63, 7.596, 7.876], [9.762, 0.62, 8.043], [8.383, 3.325, 7.921], [10.17, 7.968, 11.29], [5.554, 2.358, 6.54]]}}, "run_times": ["melt and quench on the learned potential PET-MAD-S 1.6 (with VASP's single points, to correct its pressure), 6 runs (97 to 100 atoms): 7,383 to 8,050 s each on 4 vCPUs (AMD EPYC).", "r²SCAN+rVV10 relaxation in VASP, 6 runs (97 to 100 atoms): 326 to 2,452 s each on 16 vCPUs (AMD EPYC, Intel Xeon).", "r²SCAN response to a field in VASP, 4 runs (100 atoms): 2,120 to 3,457 s each on 16 vCPUs (AMD EPYC, Intel Xeon).", "r²SCAN+rVV10 force constants in VASP, 4 runs (100 atoms): 543 to 998 s each on 16 vCPUs (AMD EPYC, Intel Xeon).", "r²SCAN+rVV10 elastic constants in VASP, 6 runs (97 to 100 atoms): 837 to 2,438 s each on 16 vCPUs (AMD EPYC, Intel Xeon).", "HSE06 levels in VASP, 4 runs (100 atoms): 285 to 459 s each on 16 vCPUs (AMD EPYC, Intel Xeon).", "r²SCAN optical spectrum in VASP, 4 runs (100 atoms): 894 to 1,179 s each on 16 vCPUs (AMD EPYC).", "r²SCAN response to a field in VASP (again, by damped steps, as the Born charges had missed their sum rule) (100 atoms): 4,598 s on 16 vCPUs (AMD EPYC)."]}